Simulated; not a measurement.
{"formula": "BiInTe", "space_group": "Pnma", "property": "dielectric response", "method": {"name": "r²SCAN perturbation theory for the field, and r²SCAN+rVV10 finite displacements for the vibrations, at 0 K", "program": "dft", "known_error": "In our tests of r²SCAN on salts of Pb or Bi, without spin–orbit coupling, the static permittivity was typically 17% from the measured one and up to 68% (12 crystals), and the electronic permittivity was typically 26% too low where it was over 10 (6 crystals)."}, "notes": ["The indices and the reflectance, at normal incidence, hold well below the gap and above the vibrations, and the polarisability is by Clausius and Mossotti's relation. A single permittivity is a mean over directions, and the single index and the reflectance follow from the mean electronic permittivity. The principal indices are listed lowest first, and the birefringence is their spread.", "Tensors have x along a and y in the plane of a and b, and a Born tensor is that of the atom at its site's listed position, with a row for each direction of the field.", "The listed frequencies are harmonic, at Γ and transverse, with each degenerate set given once. Stability away from Γ wasn't calculated.", "The remaining notes are on the crystal's structure and ground state.", "The ground state's two gaps alone don't show whether spin–orbit coupling has inverted the bands.", "Without spin–orbit coupling, the gap in r²SCAN+rVV10 of a compound of Pb, Bi or Po can be far wider than the real one, as it is in PbTe and Bi₂Te₃.", "With spin–orbit coupling a gap in r²SCAN+rVV10 is usually too narrow, unless the bands are inverted, so it needn't be nearer the real one than the gap without."], "caution": "Some of these results are doubtful; see the notes after them.", "values": {"static_permittivity": 18.3, "electronic_permittivity": 14.5, "ionic_permittivity": 3.83, "refractive_index": 3.8, "principal_refractive_indices": [3.436, 3.855, 4.088], "birefringence": 0.652, "reflectance_below_the_gap": 0.341, "electronic_polarisability_Å3_per_formula_unit": 20.2, "static_permittivity_tensor": [[21.3, 0, 0], [0, 18.9, 0], [0, 0, 14.7]], "electronic_permittivity_tensor": [[16.7, 0, 0], [0, 14.9, 0], [0, 0, 11.8]], "born_charges_e": [{"site": "Bi", "mean": 0.12, "tensor": [[0.05, 0, 0.29], [0, 0.24, 0], [0.13, 0, 0.08]]}, {"site": "In", "mean": 2.81, "tensor": [[3.22, 0, -0.38], [0, 2.83, 0], [0.66, 0, 2.37]]}, {"site": "Te", "mean": -2.93, "tensor": [[-3.27, 0, -0.65], [0, -3.07, 0], [-0.55, 0, -2.44]]}], "infrared_active_frequencies_cm-1": [30, 39, 40, 51, 60, 88, 105, 131, 143, 146, 164, 166], "permittivity_that_each_adds": [0.0, 0.01, 0.02, 0.04, 0.35, 0.2, 0.24, 1.33, 0.7, 0.26, 0.01, 0.68], "other_optical_frequencies_cm-1": [25, 27, 31, 48, 49, 49, 56, 65, 91, 107, 107, 109, 124, 126, 132, 137, 138, 144, 151, 167, 178], "highest_polar_longitudinal_frequency_cm-1": 177}, "structure": {"cell": {"a": 17.417, "b": 4.414, "c": 5.393}, "sites": [["Bi", "4c", 0.0322, 0.25, 0.1655], ["In", "4c", 0.1699, 0.25, 0.8651], ["Te", "4c", 0.3261, 0.25, 0.0216]], "relaxed_in": "r²SCAN+rVV10", "starting_structure": "a calculated one from the Open Quantum Materials Database"}, "ground_state": {"method": "r²SCAN+rVV10", "program": "dft", "energy_above_hull_meV_per_atom": 0, "magnetic_order": "none"}, "notes_on_the_results": {"notes": ["The least direct gap is only 0.79 eV in r²SCAN, whose gaps are usually too narrow, and spin–orbit coupling is left out, so the electronic permittivity and the figures that follow from it may be far off.", "Of the 3.83 that the ions add to the mean permittivity, 1.33 comes from the vibration at 131 cm⁻¹ (kinetic energy 50% In and 50% Te), 0.70 from that at 143 cm⁻¹ (54% Te and 45% In) and 0.68 from that at 166 cm⁻¹ (68% In, 21% Te and 11% Bi). The lowest vibration that adds 0.1 or more is at 60 cm⁻¹ (46% Te, 31% In and 23% Bi), and adds 0.35. The polar vibrations' mean frequency, weighted by what each adds and taken over inverse squares, is 113 cm⁻¹. That leaves out those under 60 cm⁻¹, which together add only 0.06.", "The lowest optical vibration's kinetic energy is 89% Bi, and the highest one's 65% In and 25% Te.", "Spin–orbit coupling more than halves the gap in r²SCAN+rVV10, so these values, which leave it out, may be far off.", "The structure's symmetry forbids piezoelectricity."]}, "run_times": {"this_property": ["r²SCAN+rVV10 finite-difference Γ-point phonons with their ground state (12 atoms, 112 k-points): 2.3 min on 16 vCPUs (AMD EPYC).", "r²SCAN DFPT permittivity and Born charges with their ground state (12 atoms, 112 k-points, further k-points of its own for the field's response): 1.8 min on 16 vCPUs (AMD EPYC).", "Together these used 66 vCPU-minutes."]}}